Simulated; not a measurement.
{"formula": "Na3NpS4", "space_group": "P2/c", "property": "magnetic ordering temperature, exchange couplings and magnons", "method": {"name": "r²SCAN fit to collinear orders' energies, with a classical Monte Carlo", "program": "The DFT code and UppASD 6.0.2", "known_error": "Our tests had too few crystals with such spins to give its error."}, "notes": ["The couplings are from the energies of collinear orders, with the relaxed crystal held. 17 runs were made, in cells of up to 32 atoms. The k-meshes have 30 to 60 points.", "The Curie–Weiss temperature is much rougher than an ordering temperature, and can have the wrong sign where couplings compete.", "With the same couplings, quantum spins S would have mean-field and Curie–Weiss temperatures (S + 1)/S times as large as these classical ones.", "The remaining notes are on the crystal's structure and ground state.", "A partly filled 5f shell has several states in r²SCAN, and a calculation can end in one that is up to 0.1 eV per atom above the lowest, with another gap and another ranking of the magnetic orders.", "The ground state's moments on neptunium are the spins alone, without the orbital moments that spin–orbit coupling brings. The real moments on neptunium, and their order, may be quite different, or they may vanish.", "r²SCAN puts the filled 5f levels of neptunium too high and the empty ones too low, so the real gap may be much wider than r²SCAN's.", "With spin–orbit coupling a gap in r²SCAN is usually too narrow, so it needn't be nearer the real one than the gap without.", "r²SCAN can choose the wrong magnetic order, or give one to a crystal that really has none."], "caution": "Some of these results are doubtful; see the notes after them.", "structure": {"cell": {"a": 6.975, "b": 8.046, "c": 6.875, "beta": 110.12}, "sites": [["Na", "2e", 0, 0.1112, 0.25], ["Na", "2e", 0, 0.6288, 0.25], ["Na", "2f", 0.5, 0.8805, 0.25], ["Np", "2f", 0.5, 0.3664, 0.25], ["S", "4g", 0.2622, 0.1471, 0.0248], ["S", "4g", 0.2831, 0.3931, 0.4986]], "relaxed_in": "r²SCAN", "starting_structure": "a calculated one from the Alexandria database"}, "values": {"neel_temperature_K": null}, "ground_state": {"method": "r²SCAN", "program": "dft", "energy_above_hull_meV_per_atom": 34, "magnetic_order": "antiferromagnetic"}, "notes_on_the_results": {"notes": ["Because of the f moments of Np, none of the figures below is given as a value.", "They are fitted to E = −Σ J e·e over pairs of unit vectors, so a positive J favours parallel spins. There are 7 couplings, out to 8.0 Å, which take in those of longer bonds. Of the couplings, 5 are too small to tell from none, and taken as none. The fit misses the energies by 0.55 meV per spin, where those energies span 100 meV per spin. The spins are Np 2.0 μB, by the orders' net moments. Spin–orbit coupling is left out, and the functional describes the f moments of Np badly, so what follows may be far from the truth.", "The chief couplings in meV, each with the first atom's number of such neighbours: Np–Np +49.8 (2 at 4.05 Å), +13.8 (2 at 6.87 Å).", "All of one atom's couplings add up to: Np +127 meV.", "In the model this order is stable against every small turn, so no spiral, canting or other order lies lower.", "In a classical Monte Carlo (UppASD) it orders at 14 K, against 492 K in mean field. Its couplings of over a twentieth of the strongest join the spins only into chains. The Monte Carlo's figure then rests on what little holds the order together, and on the shape of the sample that was simulated, so it isn't given as a value. Whether and where the real crystal orders would also depend on quantum fluctuations and on the anisotropy, which is left out. The Curie–Weiss temperature is +492 K for these classical spins.", "Magnons, by UppASD's linear spin-wave theory without anisotropy: their band is 200 meV wide, and a softer mode lies below the long waves, so no speed is given for them.", "The remaining notes are on the crystal's structure and ground state.", "The ground state's band edges weren't searched for again with spin–orbit coupling, so its gap with that may be too wide."]}, "run_times": {"this_property": ["r²SCAN single point, 17 runs (spin-polarised): from 23 s (32 atoms, 30 k-points) to 2.9 min (32 atoms, 36 k-points) on 16 vCPUs, summing to 23 min.", "UppASD, classical Heisenberg Monte Carlo temperature scan with the model's ground state and spin waves (4 spins and 8 couplings per cell, supercells of some thousands of spins): 25 s on 16 vCPUs (AMD EPYC).", "Together these used 6.2 vCPU-hours."]}}